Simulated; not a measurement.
{"formula": "Pa2Os3Si", "space_group": "R-3m", "property": "Mössbauer parameters", "of": {"nucleus": "189Os"}, "method": {"name": "r²SCAN", "program": "dft", "known_error": "These runs use's own PAW data, which differ from the ground state's."}, "notes": ["The parameters are for atoms at rest. Velocities are for the γ ray of 36.2 keV. The coupling is eQVzz, for the ground level's tabulated quadrupole moment Q of +860 mb (Stone, IAEA, INDC(NDS)-0833, 2021).", "The isomer shift is against a source of ¹⁸⁹Ir, from the density at the nucleus by a straight line that is fitted to the measured shifts of 5 sites. So few sites, none of them in an alloy, make the known error itself unsure, and three of them are complex ions, which we calculated in salts of our own choice. We haven't compared this nucleus's calculated couplings with measured ones.", "Spin–orbit coupling is left out, which can move the gradients at and beside Pa and Os. In our tests it moved some heavy elements' by next to nothing, and Bi's in Bi₂Se₃ by over half.", "The remaining notes are on the crystal's structure and ground state.", "Few compounds of Pa have been made, so a missing competing phase is likelier than usual.", "DFT can miss strong correlation in the 5f bands of protactinium, so the real states at the Fermi level may be quite different."], "structure": {"cell": {"a": 5.601, "c": 11.507}, "sites": [["Pa", "6c", 0, 0, 0.3756], ["Os", "9d", 0.5, 0, 0.5], ["Si", "3a", 0, 0, 0]], "relaxed_in": "r²SCAN", "starting_structure": "a calculated one from the Alexandria database"}, "values": {"sites": {"Os": {"isomer_shift_mm_per_s": -0.71, "quadrupole_coupling_mm_per_s": 18.7, "Vzz_1e21_V_per_m2": 26.3, "asymmetry": 0.48, "Vzz_axis": "at 51° to its shortest bond (to Si)"}}}, "ground_state": {"method": "r²SCAN", "program": "dft", "energy_above_hull_meV_per_atom": 22, "magnetic_order": "none"}, "notes_on_the_results": {"notes": ["By Löwdin's projections in the DFT code, Os's d orbitals hold 6.98 electrons, and dxy + dx²−y² − (dxz + dyz)/2 − dz² is −0.13, with z along the axis of Vzz. These counts move charge from anions to cations, so they compare only between sites with like neighbours, and to about 0.03 electron. A positive imbalance makes Vzz more positive, but uneven p orbitals, which aren't counted, often outweigh it."]}, "run_times": {"this_property": ["r²SCAN single point with electric field gradients (6 atoms, 16×16×16 k-mesh): 2.5 min on 4 vCPUs (Intel Xeon).", "r²SCAN single point with electric field gradients on a coarser k-mesh as a check (6 atoms, 13×13×13 k-mesh): 19 s on 4 vCPUs (Intel Xeon).", "r²SCAN single point (6 atoms, 10×10×10 k-mesh): 45 s on 4 vCPUs (Intel Xeon).", "Together these used 14 vCPU-minutes."]}}